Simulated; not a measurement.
{"formula": "C7H4FeN2O6", "space_group": "Pna2_1", "property": "refractive index and optical absorption", "method": {"name": "r²SCAN+rVV10 by independent particles, moved to HSE06's gap, without excitons, local fields, phonons or spin–orbit coupling", "program": "dft", "known_error": "We have no test on magnets, and in our tests on 54 other crystals with direct gaps over 1.2 eV, it missed the refractive index measured below the gap by 3% on average."}, "notes": ["The onsets share the error of HSE06's gap. In our tests on 44 magnetic insulators of 3d metals, HSE06 missed the measured gap, mostly an edge of absorption, by 0.7 eV on average, and was usually too wide.", "Coordinates of k are in the reciprocal axes of the conventional cell.", "The remaining notes are on the crystal's structure and ground state.", "Without a U, the gap in r²SCAN+rVV10 of a compound with moments on an open d shell can be several times too narrow.", "r²SCAN+rVV10 can choose the wrong magnetic order, or give one to a crystal that really has none."], "caution": "Some of these results are doubtful; see the notes after them.", "values": {"refractive_index_at_long_wavelengths": 1.85, "electronic_permittivity": 3.45, "refractive_index_at_589_nm": 1.62, "refractive_index_at_589_nm_by_polarisation": {"along a": 1.62, "along b": 1.49, "along c": 1.76}, "birefringence_at_long_wavelengths": 0.409, "birefringence_at_589_nm": 0.278, "abbe_number": null, "onset_of_direct_absorption_at_1_per_μm_eV": 1.82, "onset_above_band_gap_eV": 0.0, "onset_of_direct_absorption_at_10_per_μm_eV": 1.83, "direct_absorption_at_589_nm_per_μm": 14, "efficiency_of_an_ideal_solar_cell_0.5_μm_thick_by_direct_absorption_percent": 20.5}, "structure": {"cell": {"a": 8.958, "b": 8.493, "c": 11.486}, "sites": [["Fe", "4a", 0.109, 0.0718, 0.0016], ["C", "4a", 0.014, 0.6487, 0.2017], ["C", "4a", 0.0067, 0.8017, 0.1622], ["C", "4a", 0.106, 0.5435, 0.142], ["C", "4a", 0.1307, 0.7392, 0.5656], ["C", "4a", 0.1792, 0.8086, 0.4473], ["C", "4a", 0.1679, 0.7364, 0.015], ["C", "4a", 0.2514, 0.2945, 0.4119], ["O", "4a", -0.0199, 0.1963, 0.1136], ["O", "4a", 0.0923, 0.9092, 0.4029], ["O", "4a", 0.1638, 0.2032, 0.3519], ["O", "4a", 0.204, 0.6259, 0.6044], ["O", "4a", 0.2007, 0.2602, 0.9055], ["O", "4a", 0.267, 0.4347, 0.3839], ["N", "4a", 0.0845, 0.8485, 0.0678], ["N", "4a", 0.1822, 0.5875, 0.0479], ["H", "4a", 0.0605, 0.1095, 0.7051], ["H", "4a", 0.0501, 0.3871, 0.7769], ["H", "4a", 0.117, 0.4222, 0.1701], ["H", "4a", 0.1596, 0.0921, 0.3795]], "relaxed_in": "r²SCAN+rVV10", "starting_structure": "a measured one from the Crystallography Open Database"}, "ground_state": {"method": "r²SCAN+rVV10", "program": "dft", "energy_above_hull_meV_per_atom": 198, "magnetic_order": "antiferromagnetic"}, "notes_on_the_results": {"notes": ["Every transition is moved up by 0.94 eV, which makes the least direct gap 1.82 eV, as in HSE06. That is also its band gap.", "The transition across r²SCAN+rVV10's least direct gap, at the zone-boundary point k = (0.5, 0, 0), is weak: its Kane energy 2|p|²/m is 0.04 eV, as a mean over polarisations (0.01 along a, 0.12 along b and 0.00 along c). Several states lie at each end, and the Kane energy is summed over those at one end. No transition at that point up to 3.0 eV higher has a mean Kane energy of 1 eV. But absorption is strong just above that gap, so the transition across the least direct gap doesn't describe the edge.", "The polarisations' onsets lie close together: their spread, from where one reaches 1 per μm to where all do, is 0.02 eV.", "Up to 9 eV, the mean ε₂, smoothed by 0.1 eV, has 5 peaks, of which the lowest in energy and the most prominent are 3.6 at 1.9 eV, 1.3 at 2.7 eV, 3.0 at 5.4 eV and 2.9 at 6.2 eV.", "Light of 589 nm lies above the direct gap, so the index there is the real part of a complex one, which we haven't tested and which can change fast with the wavelength. The mean index doesn't rise from 656 nm to 486, where it is 2.21 and 2.04, so it has no Abbe number.", "The mean indices, the absorption, its onsets and the efficiency are from n and k averaged over the three principal polarisations, whose permittivities are the eigenvalues of the complex tensor. The electronic permittivity is the mean of those eigenvalues in the static limit, and so needn't be the mean index squared. At 589 nm the three polarisations have indices of 1.49, 1.62 and 1.76, and coefficients 4πk/λ of 36, 3.5 and 1.9 per μm. Where the polarisations differ much, a real film or powder can be far from their mean, depending on its grains' size and orientation. Strong transitions at lower photon energies push at least one polarisation's ε₁ near or below zero there. Local fields and those transitions' lifetimes would move and weaken that resonance, so the values at this wavelength are only rough.", "Sunlight (AM1.5G) offers 19.0 mA/cm² above the band gap of 1.82 eV, of which a film 500 nm thick on a mirror, with no reflection at its front, absorbs 14.7. With only the radiative loss of a perfect absorber with that gap, a film's efficiency would be 20.5%. That is as uncertain as the absorption near the edge.", "The shift exceeds the gap that it corrects, so the strength of the absorption near the edge is uncertain. Where that absorption is strong, the index is uncertain too, even at long wavelengths. In a magnet one shift for all transitions is crude, and those within an ion's own shell, which colour many such crystals, are missing. Local fields would lower the index and the absorption most for light polarised perpendicular to its chains.", "The remaining notes are on the crystal's structure and ground state.", "Its volume ends 7% smaller and its cell's b ends 7% shorter than in the measured structure from which it began. The calculation leaves out thermal and zero-point expansion."]}, "run_times": {"this_property": ["HSE06 single point with band energies (80 atoms, 8 k-points, bands at 6 k-points, spin-polarised): 2.9 min on 32 vCPUs (AMD EPYC).", "r²SCAN+rVV10 single point with independent-particle optics (80 atoms, 54 k-points, 412 bands, k·p interpolation between the k-points, spin-polarised): 4.6 min on 16 vCPUs (AMD EPYC).", "r²SCAN+rVV10 single point with independent-particle optics, with its SCF unconverged (80 atoms, 54 k-points, 1 k-point for the optics, 117 empty bands, spin-polarised): 21 min on 16 vCPUs (AMD EPYC).", "r²SCAN+rVV10 single point with independent-particle optics (80 atoms, 54 k-points, 1 k-point for the optics, 117 empty bands, spin-polarised): 11 min on 16 vCPUs (AMD EPYC).", "Together these used 11 vCPU-hours."]}}